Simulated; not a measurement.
{"step": "cyclo[CH(O)CHCHCHCH]* → (Cp)* + O*", "abbreviations": {"Cp": "cyclopentadienyl, C5H5"}, "face": "Rh(100)", "about": "Part of a network of reactions for the thermal atomic layer deposition of Rh on itself. The slab was cut from the crystal at rev-vdW-DF2's lattice (a = 3.811 Å), and is 7.6 Å thick, with its lowest 60% of atoms held. In rev-vdW-DF2 its surface energy is 14% above that of the lowest face that was tried, (111). In rev-vdW-DF2's tests of this slab with Cl, CO and an adatom, a finer k-mesh than the energies' moved an energy of adsorption by up to 0.01 eV (0.6%), a wider cell (where the site was the same) by 0.007 eV (0.4%), and more held layers by 0.02 eV (1.1%), where the percentages are of those energies' mean size.", "method": "Plane-wave PAW DFT in our DFT code. rev-vdW-DF2 made the structures and vibrations, from starts that learned potentials proposed, and r²SCAN+rVV10, optB88-vdW and RPBE are single points on those structures. optB88-vdW is close kin to rev-vdW-DF2, so their agreement shows little, and RPBE has no dispersion, so it binds large fragments too weakly. A star marks what is adsorbed. Each fragment is alone in its cell on a clean face, where a film that grows is crowded and rough. Energies are electronic, with no zero-point energy unless they say so. The slab is Rh80, with its lowest 48 atoms held, in a cell of 1.16 nm² by 25 Å, with a dipole correction. Its k-mesh is 2×2 shifted for structures and 3×3 for energies, which are extrapolated from a Gaussian smearing of 0.2 eV. Each energy had a search for lower electronic states. rev-vdW-DF2's also tested for a magnet, and the other methods have spin only where it found one. Wavenumbers are with the slab held still, so by the reduced mass the stretch of a bond to one of its atoms is too low, by up to about half where that atom is much the lighter. Reactants and products are each at their lowest found, and apart, from runs that aren't among those timed here. Atoms count as bonded within 1.22 times the sum of their covalent radii plus 0.1 Å, and hollows of different stacking aren't told apart.", "search": "The learned potential PET-MAD began 18 scans and 40 guesses with the bonds half made, and refined the lowest, which it also tried at 24 other places. Another learned potential climbed from 32 copies of the lowest tops. DFT tried 2 of the lowest paths, and a lower one may exist. Moves between sites and conformers are taken to be faster than the step. One calculator jumped between all these structures, which is the likely cause of any warning on its trajectory's energy.", "known_errors": ["Against 15 barriers of small molecules on Ru, Rh, Ir and NiAl, derived from measurements (three are those of functionals that match molecular beams, one of them RPBE), the mean absolute error was 0.41 eV (46% of the mean size) in rev-vdW-DF2, 0.50 (55%) in r²SCAN+rVV10, 0.35 (39%) in optB88-vdW and 0.16 (18%) in RPBE. On average rev-vdW-DF2 put the 7 from the gas 0.56 eV (77%) too low, the 5 splittings on the surface 0.29 eV (31%) too low and the 3 recombinations 0.28 eV (22%) too high. In rev-vdW-DF2, 29 differences between them of over 0.2 eV (0.87 on average) were 58% off, and 86% had the right sign. So rev-vdW-DF2 missed our pass mark (0.2 eV and 25%, with differences under 50% off and 85% right in sign). RPBE met it. Trends between faces are barely tested. No measured case had a halogen, a precursor or a large ligand, or was on Mo or a silicide.", "A random 162 steps were searched again on PET-MAD alone, about three times as hard and from another seed. In rev-vdW-DF2 its top was over 0.1 eV lower (about 14% of a typical barrier) in 24, and that much higher in 11. Only 10 of the lower ones were converged saddles that lead to the products, and those were at most 0.5 eV lower.", "As a test of the program alone, VASP made r²SCAN+rVV10 single points on the same structures for 1099 steps of smaller fragments without spin. Its barriers differed from our DFT code's by a mean 0.004 eV (0.6% of their mean size), and by at most 0.03."], "outcome": "The top is a saddle that was converged on DFT's forces, with a negative curvature along its mode. DFT relaxations from its two sides gave the structures before and after it. Those could stop at 0.05 eV/Å, so either may be a shelf and no true minimum.", "top_above_the_reactants_eV": {"rev-vdW-DF2": 0.69, "r²SCAN+rVV10": 0.78, "optB88-vdW": 0.71, "RPBE": 0.75, "range": "0.09 eV, 12% of their mean size (0.09 eV without RPBE)"}, "reaction_energy_eV": {"rev-vdW-DF2": -0.8, "r²SCAN+rVV10": -0.86, "optB88-vdW": -0.77, "RPBE": -0.74, "range": "0.12 eV, 15% of their mean size (0.09 eV without RPBE)", "signs": "agree"}, "rates": {"about": "By transition-state theory, at kT/h over the highest in free energy of the top and the two sides, with no tunnelling, diffusion or count of equivalent paths. Where two fragments meet, a constant is per site, and is to be multiplied by both coverages. The adsorbate's atoms vibrate harmonically on a rigid slab, with imaginary modes and those under 50 cm⁻¹ raised to that, which understates the entropy of what is loosely bound.", "°C": [200, 300, 400], "forward": {"rev-vdW-DF2_zero_point_change_to_the_top_eV": -0.1, "rev-vdW-DF2_prefactor_over_the_top_at_300_°C_per_s": "1.2e+13", "log10_rate_constant_per_s": {"rev-vdW-DF2": [6.7, 7.9, 8.7], "r²SCAN+rVV10": [5.8, 7.1, 8.1], "optB88-vdW": [6.5, 7.7, 8.6], "RPBE": [6.0, 7.3, 8.3], "range": [0.9, 0.8, 0.6], "range_without_RPBE": [0.9, 0.8, 0.6]}}, "backward": {"rev-vdW-DF2_zero_point_change_to_the_top_eV": -0.01, "rev-vdW-DF2_prefactor_over_the_top_at_300_°C_per_s": "8.1e+11", "log10_rate_constant_per_s": {"rev-vdW-DF2": [-3.8, -1.1, 0.8], "r²SCAN+rVV10": [-5.5, -2.4, -0.3], "optB88-vdW": [-3.8, -1.0, 0.9], "RPBE": [-3.9, -1.1, 0.8], "range": [1.7, 1.4, 1.2], "range_without_RPBE": [1.7, 1.4, 1.2]}}}, "in_rev-vdW-DF2": {"apart": {"cyclo[CH(O)CHCHCHCH]*": "O to 2 Rh; C to 1 Rh (×4)", "(Cp)*": "C to 1 Rh (×5)", "O*": "O to 4 Rh"}, "along_the_path": {"before": {"eV_against_the_top_on_the_structures_mesh": -0.67, "parting_O1–C2_Å": 1.44, "bonded": "O to 2 Rh; C to 1 Rh (×4)"}, "top": {"eV_against_the_top_on_the_structures_mesh": 0.0, "parting_O1–C2_Å": 2.01, "bonded": "O to 2 Rh; C to 1 Rh (×2); C to 2 Rh (×2)"}, "after": {"eV_against_the_top_on_the_structures_mesh": -1.54, "parting_O1–C2_Å": 4.16, "bonded": "O to 4 Rh; C to 2 Rh; C to 1 Rh (×4)"}}, "at_the_top": {"bonds_to_the_slab_Å": {"O1–Rh(s)": [1.96, 1.96], "C4–Rh(s)": [2.14], "C6–Rh(s)": [2.23, 2.43], "C8–Rh(s)": [2.23, 2.43], "C10–Rh(s)": [2.14]}, "own_bonds_Å": {"C2–C4": 1.46, "C4–C6": 1.46, "C6–C8": 1.49, "C2–C10": 1.46, "C8–C10": 1.46}, "bader_charge_e": -0.76, "bader_charges_e": {"O1": -0.73, "C2": 0.1, "C4": -0.08, "C6": -0.14, "C8": -0.14, "C10": -0.08}, "work_function_eV": {"clean": 5.37, "with_it": 4.63}, "d_band_centre_of_the_bonded_atoms_when_clean_eV": -1.69, "largest_move_of_a_slab_atom_Å": 0.12, "wavenumbers_cm-1": "376i 125 153 181 286 304 369 403 403 513 569 708 721 761 774 827 862 911 928 953 984 1007 1030 1189 1230 1252 1320 1323 2872 2882 3082 3088 3099", "structure_Å": "O1 0.00 0.00 1.47; C2 1.70 0.00 2.55; H3 0.99 0.00 3.38; C4 2.49 1.18 2.22; H5 2.29 2.15 2.69; C6 3.82 0.74 1.83; H7 4.71 1.31 2.19; C8 3.82 -0.74 1.83; H9 4.71 -1.31 2.19; C10 2.49 -1.18 2.22; H11 2.29 -2.14 2.70; Rh(s) -0.09 1.39 0.10; Rh(s) -0.09 -1.39 0.10; Rh(s) 2.59 1.41 0.10; Rh(s) 5.32 1.37 0.03; Rh(s) 2.59 -1.41 0.10; Rh(s) 5.32 -1.37 0.03"}}, "run_times": ["a search for a fragment's poses with the learned potential PET-MAD (91 atoms): 778 s on 16 vCPUs (AMD EPYC).", "a search for a step's saddles with the learned potential PET-MAD (91 atoms): 835 s on 16 vCPUs (AMD EPYC).", "rev-vdW-DF2 search for a saddle and its ends in our DFT code, with the learned potential PET-MAD choosing the steps (91 atoms): 1,202 s on 16 vCPUs (Intel Xeon).", "rev-vdW-DF2 relaxation of a slab in our DFT code (80 atoms): 67 s on 16 vCPUs (Intel Xeon).", "rev-vdW-DF2 single point on a slab in our DFT code, with a search for lower electronic states, 3 runs (80 to 91 atoms): 36 to 509 s each on 16 vCPUs (AMD EPYC).", "r²SCAN+rVV10 single point on a slab in our DFT code, with a search for lower electronic states, 2 runs (80 to 91 atoms): 157 to 467 s each on 16 vCPUs (AMD EPYC, Intel Xeon).", "optB88-vdW single point on a slab in our DFT code, with a search for lower electronic states, 2 runs (80 to 91 atoms): 129 to 139 s each on 16 vCPUs (Intel Xeon).", "RPBE single point on a slab in our DFT code, with a search for lower electronic states, 2 runs (80 to 91 atoms): 46 to 153 s each on 16 vCPUs (AMD EPYC, Intel Xeon).", "searches for saddles and their ends with a learned potential, and not DFT (91 atoms): 24 s on one shared H100.", "rev-vdW-DF2 force constants of an adsorbate by finite differences in our DFT code, 2 runs (91 atoms): 554 to 1,153 s each on 16 vCPUs (AMD EPYC, Intel Xeon)."]}